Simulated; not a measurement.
{"formula": "Ba4Bi3CuO12", "space_group": "Im-3m", "property": "band gap", "method": {"name": "HSE06, without phonons or spin–orbit coupling", "program": "dft", "known_error": "In our tests HSE06 left no gap in two magnets that are measured to have one of about 1 eV or more."}, "notes": ["The calculation keeps the crystal's symmetry, so it could miss a gap that needs orbitals or charges to order, or atoms to pair.", "The remaining notes are on the crystal's structure and ground state.", "r²SCAN binds monovalent Cu in oxides too weakly against divalent Cu and the metal, by about 0.1 eV for each Cu atom in our test against measurement. So it makes Cu₂O unstable against CuO and Cu, though the real one is stable.", "Without a U, r²SCAN can turn an insulating oxide or halide with moments into a metal.", "r²SCAN can give a metal moments that are too large, or that the real one lacks, and can choose the wrong order."], "structure": {"cell": {"a": 8.485}, "sites": [["Ba", "8c", 0.25, 0.25, 0.25], ["Bi", "6b", 0, 0.5, 0.5], ["Cu", "2a", 0, 0, 0], ["O", "12d", 0.25, 0, 0.5], ["O", "12e", 0.2517, 0, 0]], "relaxed_in": "r²SCAN", "starting_structure": "a calculated one from the Alexandria database"}, "values": {"band_gap_eV": 0.0, "sizes_of_the_largest_moments_within_atomic_spheres_μB": {"Cu": 0.54}}, "ground_state": {"method": "r²SCAN", "program": "dft", "energy_above_hull_meV_per_atom": 18, "band_gap_eV": 0.0, "band_gap_with_spin_orbit_eV": 0.0, "magnetic_order": "ferromagnetic"}, "notes_on_the_results": {"notes": ["Neither spin has a gap at the Fermi level in HSE06."]}, "run_times": {"this_property": ["HSE06 single point with band energies (20 atoms, 4×4×4 k-mesh, bands at 3 k-points, spin-polarised): 4.8 min on 16 vCPUs (AMD EPYC).", "PBEsol+U single point (20 atoms, 2×2×2 k-mesh, spin-polarised): 8 s on 4 vCPUs (AMD EPYC).", "HSE06 single point (20 atoms, 4×4×4 k-mesh, spin-polarised): 1.7 min on 16 vCPUs (AMD EPYC).", "Together these used 1.8 vCPU-hours."]}}